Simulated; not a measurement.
{"formula": "BaPt6B3", "space_group": "P1", "property": "plasma frequency and Fermi velocity", "method": {"name": "r²SCAN", "program": "The DFT code and BoltzTraP2 26.3.1", "known_error": "In our tests on 28 metals, its plasma frequencies missed the measured ones by 13% in the median and were mostly too high, most of all in the magnets Fe and FeSn, at 1.7 and 2.6 times the measured."}, "notes": ["BoltzTraP2 interpolated the bands from 703 irreducible k-points. The sums over the Fermi surface are at 300 K, without spin–orbit coupling. The plasma frequency is Drude's, unscreened. All electrons are taken to have one mean free path λ, which isn't calculated. Correlations that make electrons heavier are left out."], "values": {"plasma_frequency_eV": 3.11, "rms_fermi_velocity_1e5_m_per_s": 4.73, "resistivity_times_mean_free_path_1e-16_ohm_m2": 25.9, "lowest_plasma_frequency_eV": 2.38, "highest_plasma_frequency_eV": 3.95, "resistivity_times_mean_free_path_along_best_axis_1e-16_ohm_m2": 16.5, "resistivity_times_mean_free_path_along_worst_axis_1e-16_ohm_m2": 38.8}, "structure": {"cell": {"a": 5.451, "b": 5.71, "c": 6.174, "alpha": 73.64, "beta": 63.64, "gamma": 77.05}, "sites": [["Ba", "1a", 0, 0, 0], ["Pt", "1a", 0.2008, 0.4881, 0.8848], ["Pt", "1a", 0.332, 0.9809, 0.4255], ["Pt", "1a", 0.4515, 0.4922, 0.3879], ["Pt", "1a", 0.6843, 0.5137, 0.885], ["Pt", "1a", 0.7259, 0.9819, 0.574], ["Pt", "1a", 0.9486, 0.4929, 0.3926], ["B", "1a", 0.055, 0.6956, 0.5818], ["B", "1a", 0.3392, 0.3198, 0.1881], ["B", "1a", 0.606, 0.3204, 0.6684]], "relaxed_in": "r²SCAN", "starting_structure": "a calculated one from the Alexandria database"}, "ground_state": {"method": "r²SCAN", "program": "dft", "energy_above_hull_meV_per_atom": 71, "magnetic_order": "none"}, "notes_on_the_results": {"notes": ["The plasma frequency is 3.95 eV at 15° from a, 2.77 at 10° from b and 2.38 at 10° from the normal to the ab plane, with a root mean square of 3.11. On their own k-mesh, these sums have 0.27 states per eV and atom at the Fermi level.", "The resistivity times λ is 16.5 × 10⁻¹⁶ Ω m² at 11° from a, 33.9 at 17° from [011] and 38.8 at 19° from [01−1], with a harmonic mean of 25.9."]}, "run_times": {"this_property": ["r²SCAN single point with band energies, 3 runs (10 atoms, 288 k-points): from 25 s (bands at 253 k-points) to 59 s (bands at 703 k-points) on 16 vCPUs, summing to 1.9 min.", "BoltzTraP2, band interpolation and Boltzmann transport, 2 runs (10 atoms, 4 bands): 4 s (253 irreducible k-points) and 7 s (703 irreducible k-points) on 4 vCPUs (AMD EPYC).", "Together these used 31 vCPU-minutes."]}}